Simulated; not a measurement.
{"formula": "NbFeRh6", "space_group": "P4/mmm", "property": "Bader charges", "method": {"name": "r²SCAN, with Bader's analysis of the density", "program": "our DFT code", "known_error": "In our tests on over 100 crystals, our DFT code's and VASP's mean charges of an element differed by 0.01 e in the median, and by about 0.3 e at most, in perchlorates, where our DFT code's match a calculation with all the electrons."}, "notes": ["A Bader charge is not an oxidation state: in a salt it's usually smaller, and in an alloy it also counts how the atoms share the space.", "Our own script averages the atoms' charges, and gives any maximum of the density on a bond between two like atoms of a non-metal or metalloid to those atoms.", "Electrons between the atoms, as in an electride, count as an atom's unless the density has a maximum there.", "The remaining notes are on the crystal's structure and ground state.", "r²SCAN puts the magnetic metals Cr, Fe and Co too low in energy beside many of their compounds, so one that has been made can seem unstable, most of all where that element is among its competing phases.", "r²SCAN can give a metal moments that are too large, or that the real one lacks, and can choose the wrong order."], "structure": {"cell": {"a": 5.416, "c": 3.817}, "sites": [["Nb", "1a", 0, 0, 0], ["Fe", "1c", 0.5, 0.5, 0], ["Rh", "2f", 0, 0.5, 0], ["Rh", "4k", 0.2532, 0.2532, 0.5]], "relaxed_in": "r²SCAN", "starting_structure": "a calculated one from the Alexandria database"}, "values": {"mean_charges_e": {"Nb": 1.51, "Fe": 0.79, "Rh": -0.38}, "mean_basin_volumes_Å3": {"Nb": 11.7, "Fe": 10.1, "Rh": 15.0}}, "ground_state": {"method": "r²SCAN", "program": "our DFT code", "energy_above_hull_meV_per_atom": 14, "magnetic_order": "ferromagnetic"}, "run_times": {"this_property": ["Our DFT code, r²SCAN single point with Bader charges (8 atoms, 896 k-points, spin-polarised): 93 s on 4 vCPUs (AMD EPYC)."]}}